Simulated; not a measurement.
{"series": "Ions by the loss of PH3 from B(PH3)X, in the gas", "what_changes": "the ligand X", "about": "These values are gathered from the members' own records, and the series may have further members that aren't given here. A pair of members is compared in the methods that have both. The methods disagree on it if two put it in opposite orders, each by more than any stated margin, and it's otherwise too close to tell if one is within that margin. Signs are counted likewise. A percentage is null where the mean size is within the margin. Agreement between methods doesn't show that they're right.", "quantities": [{"quantity": "the threshold at 0 K of dissociative ionisation, in eV", "methods_and_checks": ["A threshold is the least energy that an electron has to bring for the parts at rest, with no barrier or resonance calculated, and a negative one means that the step gives out energy. Single points in PySCF, in a triple-zeta basis with diffuse functions (quadruple zeta for CCSD(T)), on ωB97X-D3(BJ) structures, with a shared spin–orbit shift and, unless the value is vertical, zero-point energy. A member may never have been made. Each ion has the lowest form that any start reached. Other isomers weren't searched for, and may lie lower. The check that follows covers only the members that are marked as within it. On 16 measured thresholds of dissociative ionisation (of halomethanes, three hydrides and three carbonyls), ωB97M-V is off by a mean of 0.25 eV (2.1%), which passes the limit of 3% that was set beforehand, as do its trends."], "members": [{"member": "e⁻ + BH(PH3) → BH⁺ + PH3 + 2 e⁻ (X = H)", "ωB97M-V": 10.47, "PBE0-D3(BJ)": 10.91, "r²SCAN-D4": 10.97, "B2GP-PLYP-D3(BJ)": 10.43, "CCSD(T)": 10.45}, {"member": "e⁻ + BMe(PH3) → BMe⁺ + PH3 + 2 e⁻ (X = Me)", "note": "The singlet of BMe(PH3) lies too close to its triplet to be sure of its spin.", "ωB97M-V": 8.79, "PBE0-D3(BJ)": 9.21, "r²SCAN-D4": 9.19, "B2GP-PLYP-D3(BJ)": 8.85, "CCSD(T)": 8.88}, {"member": "e⁻ + BCl(PH3) → BCl⁺ + PH3 + 2 e⁻ (X = Cl)", "note": "BCl(PH3) has its PH3 only loosely held, 3.0 Å from B at the nearest, with no true bond. The methods disagree on the spin of BCl(PH3): the triplet is lower in PBE0-D3(BJ) and r²SCAN-D4, by up to 0.23 eV. The relaxed BCl(PH3) is taken as the singlet in every method.", "ωB97M-V": 9.95, "PBE0-D3(BJ)": 9.81, "r²SCAN-D4": 9.64, "B2GP-PLYP-D3(BJ)": 9.78, "CCSD(T)": 10.0}], "agreement": {"margin": 0.05, "all methods": {"on_each_member's_sign": {"agree": 3, "disagree": 0}, "on_each_pair's_order": {"agree": 3, "disagree": 0}}, "PBE0-D3(BJ) against ωB97M-V": {"on_each_member's_sign": {"agree": 3, "disagree": 0}, "on_each_pair's_order": {"agree": 3, "disagree": 0}, "mean_difference": 0.24, "mean_absolute_difference_as_percent_of_the_mean_size": 3.4, "mean_absolute_difference_in_changes_between_members_as_percent_of_their_mean_size": 34.5}, "r²SCAN-D4 against ωB97M-V": {"on_each_member's_sign": {"agree": 3, "disagree": 0}, "on_each_pair's_order": {"agree": 3, "disagree": 0}, "mean_difference": 0.197, "mean_absolute_difference_as_percent_of_the_mean_size": 4.1, "mean_absolute_difference_in_changes_between_members_as_percent_of_their_mean_size": 48.2}, "B2GP-PLYP-D3(BJ) against ωB97M-V": {"on_each_member's_sign": {"agree": 3, "disagree": 0}, "on_each_pair's_order": {"agree": 3, "disagree": 0}, "mean_difference": -0.05, "mean_absolute_difference_as_percent_of_the_mean_size": 0.9, "mean_absolute_difference_in_changes_between_members_as_percent_of_their_mean_size": 13.7}, "CCSD(T) against ωB97M-V": {"on_each_member's_sign": {"agree": 3, "disagree": 0}, "on_each_pair's_order": {"agree": 3, "disagree": 0}, "mean_difference": 0.04, "mean_absolute_difference_as_percent_of_the_mean_size": 0.5, "mean_absolute_difference_in_changes_between_members_as_percent_of_their_mean_size": 6.5}}}, {"quantity": "the threshold at 0 K of dissociative attachment, with the electron on what remains, in eV", "methods_and_checks": ["A threshold is the least energy that an electron has to bring for the parts at rest, with no barrier or resonance calculated, and a negative one means that the step gives out energy. Single points in PySCF, in a triple-zeta basis with diffuse functions (quadruple zeta for CCSD(T)), on ωB97X-D3(BJ) structures, with a shared spin–orbit shift and, unless the value is vertical, zero-point energy. A member may never have been made. Each ion has the lowest form that any start reached. Other isomers weren't searched for, and may lie lower. Thresholds of attachment aren't checked against measurements."], "members": [{"member": "e⁻ + BH(PH3) → BH⁻ + PH3 (X = H)", "ωB97M-V": 0.59, "PBE0-D3(BJ)": 1.0, "r²SCAN-D4": 1.08, "B2GP-PLYP-D3(BJ)": 0.77, "CCSD(T)": 0.57}, {"member": "e⁻ + BCl(PH3) → BCl⁻ + PH3 (X = Cl)", "note": "BCl(PH3) has its PH3 only loosely held, 3.0 Å from B at the nearest, with no true bond. The methods disagree on the spin of BCl(PH3): the triplet is lower in PBE0-D3(BJ) and r²SCAN-D4, by up to 0.23 eV. The relaxed BCl(PH3) is taken as the singlet in every method.", "ωB97M-V": 0.14, "PBE0-D3(BJ)": -0.02, "r²SCAN-D4": -0.1, "B2GP-PLYP-D3(BJ)": 0.11, "CCSD(T)": 0.13}], "agreement": {"margin": 0.05, "all methods": {"on_each_member's_sign": {"agree": 1, "disagree": 1}, "on_each_pair's_order": {"agree": 1, "disagree": 0}}, "PBE0-D3(BJ) against ωB97M-V": {"on_each_member's_sign": {"agree": 1, "disagree": 0, "too_close_to_tell": 1}, "on_each_pair's_order": {"agree": 1, "disagree": 0}, "mean_difference": 0.125, "mean_absolute_difference_as_percent_of_the_mean_size": 78.1, "mean_absolute_difference_in_changes_between_members_as_percent_of_their_mean_size": 126.7}, "r²SCAN-D4 against ωB97M-V": {"on_each_member's_sign": {"agree": 1, "disagree": 1}, "on_each_pair's_order": {"agree": 1, "disagree": 0}, "mean_difference": 0.125, "mean_absolute_difference_as_percent_of_the_mean_size": 100.0, "mean_absolute_difference_in_changes_between_members_as_percent_of_their_mean_size": 162.2}, "B2GP-PLYP-D3(BJ) against ωB97M-V": {"on_each_member's_sign": {"agree": 2, "disagree": 0}, "on_each_pair's_order": {"agree": 1, "disagree": 0}, "mean_difference": 0.075, "mean_absolute_difference_as_percent_of_the_mean_size": 28.8, "mean_absolute_difference_in_changes_between_members_as_percent_of_their_mean_size": 46.7}, "CCSD(T) against ωB97M-V": {"on_each_member's_sign": {"agree": 2, "disagree": 0}, "on_each_pair's_order": {"agree": 1, "disagree": 0}, "mean_difference": -0.015, "mean_absolute_difference_as_percent_of_the_mean_size": 4.1, "mean_absolute_difference_in_changes_between_members_as_percent_of_their_mean_size": 2.2}}}]}